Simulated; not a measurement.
{"formula": "CuSc5Se8", "space_group": "F-43m", "property": "electric field gradients and quadrupole couplings", "method": {"name": "r²SCAN", "program": "dft", "known_error": "In our tests on 74 crystals, 83 quadrupole couplings of various elements lay typically 10% from the measured ones, and within 25% four times in five, though small ones can be far off."}, "notes": ["The gradients are for atoms at rest. Vzz is the tensor's principal value of largest size. A coupling is the size of eQVzz/h, for the isotope's tabulated quadrupole moment Q (Stone, IAEA, INDC(NDS)-0833, 2021). A site's number counts its element's sites in the structure's order.", "The remaining notes are on the crystal's structure and ground state.", "r²SCAN puts Cu's and Ag's filled d levels too high, so such a compound's gap is typically 0.6 to 1.1 eV too narrow, and can close."], "values": {"sites": {"Cu": {"Vzz_1e21_V_per_m2": 0.0}, "Sc1": {"Vzz_1e21_V_per_m2": 0.0}, "Sc2": {"Vzz_1e21_V_per_m2": 0.36, "asymmetry": 0.0, "Vzz_axis": "along ⟨111⟩", "isotope": "45Sc", "quadrupole_coupling_size_MHz": 1.93, "highest_NQR_line_MHz": 0.413}, "Se1": {"Vzz_1e21_V_per_m2": 1.82, "asymmetry": 0.0}, "Se2": {"Vzz_1e21_V_per_m2": 6.94, "asymmetry": 0.0}}}, "structure": {"cell": {"a": 11.087}, "sites": [["Cu", "4a", 0, 0, 0], ["Sc", "4c", 0.25, 0.25, 0.25], ["Sc", "16e", 0.6307, 0.6307, 0.6307], ["Se", "16e", 0.3832, 0.3832, 0.3832], ["Se", "16e", 0.8719, 0.8719, 0.8719]], "relaxed_in": "r²SCAN", "starting_structure": "a calculated one from the Alexandria database"}, "ground_state": {"method": "r²SCAN", "program": "dft", "energy_above_hull_meV_per_atom": 49, "magnetic_order": "none"}, "run_times": {"this_property": ["r²SCAN single point with electric field gradients (14 atoms, 5×5×5 k-mesh): 18 s on 4 vCPUs (AMD EPYC)."]}}